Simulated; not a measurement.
{"formula": "Nb8Co2PdSb4", "space_group": "I-42m", "property": "orbital make-up of the electronic states", "method": {"name": "r²SCAN, with Löwdin's projections of the states", "program": "our DFT code", "known_error": "In our tests on 61 crystals, our DFT code and VASP agreed within 0.05 eV on a centre and 1 point on a share nine times in ten, but another choice of orbitals often changes a share by 10 to 60% of itself, and typically moves a centre by 0.1 eV, or by 0.3 for an early metal's d and 0.7 for a metal's p."}, "notes": ["Our DFT code projects the states on free atoms' orbitals, made orthogonal by Löwdin's method, and our own script averages over energy, so counts and shares are approximate.", "A shell's centre is the mean energy of the middle 80% of its filled states, over all its element's atoms, and its marks are the means around their 10% and 90% points. Its count includes its share of the bonds, so a formally empty shell has one too.", "Energies are from the Fermi level, and states are counted down to −12 eV, or −17 for Nb 4d, Sb 5s and Sb 5p. A shell may have gaps between its marks, so its centre is a mean and needn't be a level. Weight in a distant band can pull a mark far out, and the centre too.", "Densities of states are of both spins, and are converged to about 5%, except beside narrow peaks and in dips. Those at the Fermi level are averaged over about 0.1 eV, so beside a steep edge they take in its tail.", "The rest of the states lies in shells that aren't named, such as most elements' outer s, or in no orbital, as between the atoms. Most metals' empty p shells aren't projected on, so their neighbours' counts and shares take in part of that weight.", "These states are calculated without spin–orbit coupling, which would split Sb 5p.", "The remaining notes are on the crystal's structure and ground state.", "r²SCAN puts the magnetic metals Cr, Fe and Co too low in energy beside many of their compounds, so one that has been made can seem unstable, most of all where that element is among its competing phases.", "r²SCAN can give a metal moments that are too large, or that the real one lacks, and can choose the wrong order."], "values": {"filled_shells": {"Nb 4d": {"electrons_per_atom": 4.4, "centre_eV": -2.28, "lower_mark_eV": -5.1, "upper_mark_eV": -0.5}, "Co 3d": {"electrons_per_atom": 7.7, "centre_eV": -2.46, "lower_mark_eV": -3.8, "upper_mark_eV": -0.7}, "Pd 4d": {"electrons_per_atom": 9.4, "centre_eV": -3.59, "lower_mark_eV": -5.2, "upper_mark_eV": -1.9}, "Sb 5s": {"electrons_per_atom": 1.4, "centre_eV": -10.52, "lower_mark_eV": -11.3, "upper_mark_eV": -6.9}, "Sb 5p": {"electrons_per_atom": 3.5, "centre_eV": -3.91, "lower_mark_eV": -5.7, "upper_mark_eV": -1.4}}, "states_at_the_fermi_level_per_eV_per_atom": 0.72, "mean_states_per_eV_per_atom_in_ranges_from_the_fermi_level": {"−1.5 to 0 eV": 0.88, "−0.3 to 0 eV": 0.71, "0 to 0.3 eV": 0.67, "0 to 1.5 eV": 0.69}, "shares_at_the_fermi_level_percent": {"Nb 4d": 68, "Co 3d": 21, "Sb 5p": 4, "Pd 4d": 2, "the rest": 6}, "states_at_the_fermi_level_per_eV_per_atom_of_its_element": {"Nb 4d": 0.92, "Co 3d": 1.13, "Pd 4d": 0.17, "Sb 5s": 0.008, "Sb 5p": 0.11}}, "structure": {"cell": {"a": 10.512, "c": 4.937}, "sites": [["Nb", "16j", 0.0802, 0.2962, 0.242], ["Co", "4c", 0, 0.5, 0], ["Pd", "2a", 0, 0, 0], ["Sb", "8i", 0.1509, 0.1509, 0.7225]], "relaxed_in": "r²SCAN", "starting_structure": "a calculated one from the Materials Project"}, "ground_state": {"method": "r²SCAN", "program": "our DFT code", "energy_above_hull_meV_per_atom": 63, "magnetic_order": "antiferromagnetic"}, "notes_on_the_results": {"notes": ["Within 1.5 eV of the Fermi level the density of states, per eV and atom and averaged over about 0.1 eV, is highest (1.40) at −1.10 eV. It stays above half of that from −2.68 to −0.83 eV, which reaches beyond those 1.5 eV. Within 1.5 eV of the Fermi level it is lowest (0.56) at +0.50 eV."]}, "run_times": {"this_property": ["Our DFT code, r²SCAN single point with density of states, 4 runs (30 atoms, 980-point k-mesh for the density of states, spin-polarised): from 17 min (192 k-points) to 67 min (576 k-points) on 16 vCPUs (Intel Xeon), summing to 2.8 h."]}}